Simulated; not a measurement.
{"formula": "ZnInGaTeS3", "space_group": "P1", "property": "band gap", "method": {"name": "HSE06, without phonons or spin–orbit coupling, but for the values that name the coupling", "program": "dft", "known_error": "In our tests on 150 semiconductors to which it gave 1 to 4 eV, HSE06 missed the measured gap by 0.3 eV on average, and was up to about 1 eV too narrow in ionic ones."}, "notes": ["The change that spin–orbit coupling makes to the gap is from HSE06 made self-consistent with it.", "In our tests on 16 gaps under 4 eV, HSE06 with the coupling was 0.2 eV narrower than measured on average, and it can be 1 eV narrower in an ionic crystal."], "values": {"band_gap_eV": 2.43, "gap_type": "direct", "valence_top_at": "Γ", "conduction_bottom_at": "Γ", "least_direct_gap_eV": 2.43, "band_gap_with_spin_orbit_eV": 2.36, "least_direct_gap_with_spin_orbit_eV": 2.36}, "structure": {"cell": {"a": 5.664, "b": 5.676, "c": 6.558, "alpha": 113.24, "beta": 113.09, "gamma": 92.3}, "sites": [["Zn", "1a", 0, 0, 0], ["In", "1a", 0.4849, 0.5231, 0.0073], ["Ga", "1a", 0.2627, 0.7867, 0.5229], ["Te", "1a", 0.8796, 0.3762, 0.3075], ["S", "1a", 0.116, 0.1196, 0.7438], ["S", "1a", 0.3606, 0.9047, 0.2647], ["S", "1a", 0.6156, 0.6595, 0.743]], "relaxed_in": "r²SCAN+rVV10", "starting_structure": "a calculated one from the Open Quantum Materials Database"}, "ground_state": {"method": "r²SCAN+rVV10", "program": "dft", "energy_above_hull_meV_per_atom": 49, "band_gap_eV": 1.91, "band_gap_with_spin_orbit_eV": 1.86, "magnetic_order": "none"}, "run_times": {"this_property": ["HSE06 single point with band energies (7 atoms, 4×4×4 k-mesh, bands at 1 k-point): 27 s on 16 vCPUs (AMD EPYC).", "HSE06 single point (7 atoms, 3×3×3 k-mesh): 10 s on 16 vCPUs (AMD EPYC).", "HSE06+SOC single point (7 atoms, 3×3×3 k-mesh): 56 s on 16 vCPUs (AMD EPYC).", "Together these used 25 vCPU-minutes."]}}